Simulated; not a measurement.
{"formula": "MnScInBr6", "space_group": "P312", "property": "magnetic ordering temperature, exchange couplings and magnons", "method": {"name": "r²SCAN+U+rVV10 (U = 1.7 eV on Mn) fit to collinear orders' energies, with a classical Monte Carlo", "program": "The DFT code and UppASD 6.0.2", "known_error": "On oxides and fluorides with a U it was mostly too low, and came within a quarter of the measured ordering temperature for 7 of 9 in our first test but only 1 of 11 in a second, where it gave 0.1 to 2 times the measured one, and it was far too high for a ferromagnetic iodide."}, "notes": ["The couplings are from the energies of collinear orders, with the relaxed crystal held. 10 runs were made, in cells of up to 36 atoms. The k-meshes have 12 to 32 points.", "The Curie–Weiss temperature is much rougher than an ordering temperature, and can have the wrong sign where couplings compete.", "With the same couplings, quantum spins S would have mean-field and Curie–Weiss temperatures (S + 1)/S times as large as these classical ones.", "With a U the couplings and magnons may still be too strong. Classical spins order too low, which can hide that in the temperature.", "The remaining notes are on the crystal's structure and ground state.", "In our tests on five chlorides and bromides, the gap in r²SCAN with a U was up to 1.5 eV too narrow.", "r²SCAN+U+rVV10 can choose the wrong magnetic order, or give one to a crystal that really has none."], "caution": "Some of these results are doubtful; see the notes after them.", "values": {"neel_temperature_K": null}, "structure": {"cell": {"a": 6.907, "c": 6.94}, "sites": [["Mn", "1a", 0, 0, 0], ["Sc", "1c", "1/3", "2/3", 0], ["In", "1f", "2/3", "1/3", 0.5], ["Br", "6l", 0.0411, 0.3371, 0.2225]], "relaxed_in": "r²SCAN+U+rVV10 (U = 1.7 eV on Mn)", "starting_structure": "a calculated one from the Alexandria database"}, "ground_state": {"method": "r²SCAN+U+rVV10", "program": "dft", "energy_above_hull_meV_per_atom": 32, "magnetic_order": "antiferromagnetic"}, "notes_on_the_results": {"notes": ["The fit is too poor for any of the figures below to be given as a value. Such a misfit comes from couplings of more than two spins, from orbitals that are filled differently in different orders, or from longer couplings than could be fitted.", "They are fitted to E = −Σ J e·e over pairs of unit vectors, so a positive J favours parallel spins. There are 2 couplings, out to 6.9 Å, which take in those of longer bonds. Of the couplings, 1 is too small to tell from none, and taken as none. The fit misses the energies by 0.18 meV per spin, where those energies span 0.93 meV per spin. The spins are Mn 5.0 μB, by the orders' net moments.", "The chief couplings in meV, each with the first atom's number of such neighbours and how their spins lie: Mn–Mn −0.34 (2 at 6.94 Å, opposed).", "All of one atom's couplings add up to: Mn +0.68 meV. In such a sum each counts as positive where it favours this order. In the model, parallel spins lie 0.68 meV per spin above this order, with the structure held.", "In the model this order is stable against every small turn, so no spiral, canting or other order lies lower.", "In a classical Monte Carlo (UppASD) it orders at 0.09 K, against 2.6 K in mean field. Its couplings of over a twentieth of the strongest join the spins only into chains. The Monte Carlo's figure then rests on what little holds the order together, and on the shape of the sample that was simulated, so it isn't given as a value. Whether and where the real crystal orders would also depend on quantum fluctuations and on the anisotropy, which is left out. The Curie–Weiss temperature is −2.6 K for these classical spins.", "Magnons, by UppASD's linear spin-wave theory without anisotropy: their band is 0.27 meV wide, and long waves travel at 0.29 km/s in the fastest direction. The long waves' speed in the slowest direction couldn't be settled."]}, "run_times": {"this_property": ["r²SCAN+U+rVV10 single point, 2 runs (18 atoms, 32 k-points, spin-polarised): 16 to 32 s each on 4 vCPUs.", "r²SCAN+U+rVV10 single point, 8 runs (spin-polarised): from 9 s (18 atoms, 16 k-points) to 41 s (36 atoms, 12 k-points) on 16 vCPUs (Intel Xeon), summing to 2.8 min.", "UppASD, classical Heisenberg Monte Carlo temperature scan with the model's ground state and spin waves (2 spins and 2 couplings per cell, supercells of some thousands of spins): 16 s on 16 vCPUs (Intel Xeon).", "Together these used 53 vCPU-minutes."]}}